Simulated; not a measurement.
{"series": "Core levels of the products of the adsorption of compounds of Ta on β-Si₃N₄(0001) with 6.0 OH and 6.0 NH per nm²", "what_changes": "the ligands", "about": "These values are gathered from the members' own records, and the series may have further members that aren't given here. A pair of members is compared in the methods that have both. The methods disagree on it if two put it in opposite orders, each by more than any stated margin, and it's otherwise too close to tell if one is within that margin. Signs are counted likewise. A percentage is null where the mean size is within the margin. Agreement between methods doesn't show that they're right.", "quantities": [{"quantity": "Ta 4f7/2 binding energy from the clean face's vacuum level, in eV", "methods_and_checks": ["Plane-wave PAW DFT in VASP 6.6.1, as the difference of total energies with and without a core hole, corrected on a surface for the hole's periodic images. Each functional takes the same structure, which r²SCAN+rVV10 in our DFT code relaxed, mostly from a learned potential's proposal. Each element's binding energies are tied to one measured line, so the functionals' agreement on their size shows little, and it's their changes between members that test them. The runs have a frozen core, and on our test molecules r²SCAN's 2p shifts of Al, Si, P and S were on average 6 to 7% larger than all-electron PySCF's, by up to 0.6 eV, and some metals' were off by as large a share or more. A small shift whose initial- and final-state parts nearly cancel can be off by a larger one. A member with unlike atoms of an element gives the sort that its note names. Unless the quantity names an element, that atom can be of another element from one member to the next, as the one that binds comes first. Outside metals each face has its own zero, its vacuum level, so a change of binding energy between faces includes that of their potentials, and spectra wouldn't show it as it stands. Members can differ in their site and coverage, and their own records have the known errors."], "members": [{"member": "Ta(NMe2)5", "note": "4f7/2 of Ta in C10H31N5Ta (which has no bond to the surface), bonded to 5 N; its sort is unchecked against measurements", "r²SCAN": 30.96, "HSE06": 30.95, "PBEsol": 30.44}, {"member": "Ta(NtBu)(NEt2)3", "note": "4f7/2 of Ta in C16H40N4Ta (which has no bond to the surface), bonded to 4 N; its sort is unchecked against measurements", "r²SCAN": 30.17, "HSE06": 30.06, "PBEsol": 29.73}], "agreement": {"margin": 0.1, "all methods": {"on_each_member's_sign": {"agree": 2, "disagree": 0}, "on_each_pair's_order": {"agree": 1, "disagree": 0}}, "HSE06 against r²SCAN": {"on_each_member's_sign": {"agree": 2, "disagree": 0}, "on_each_pair's_order": {"agree": 1, "disagree": 0}, "mean_difference": -0.06, "mean_absolute_difference_as_percent_of_the_mean_size": 0.2, "mean_absolute_difference_in_changes_between_members_as_percent_of_their_mean_size": 12.7}, "PBEsol against r²SCAN": {"on_each_member's_sign": {"agree": 2, "disagree": 0}, "on_each_pair's_order": {"agree": 1, "disagree": 0}, "mean_difference": -0.48, "mean_absolute_difference_as_percent_of_the_mean_size": 1.6, "mean_absolute_difference_in_changes_between_members_as_percent_of_their_mean_size": 10.1}}}, {"quantity": "shift of the named atom's line from the free molecule's, in eV", "methods_and_checks": ["Plane-wave PAW DFT in VASP 6.6.1, as the difference of total energies with and without a core hole, corrected on a surface for the hole's periodic images. Each functional takes the same structure, which r²SCAN+rVV10 in our DFT code relaxed, mostly from a learned potential's proposal. Each element's binding energies are tied to one measured line, so the functionals' agreement on their size shows little, and it's their changes between members that test them. The runs have a frozen core, and on our test molecules r²SCAN's 2p shifts of Al, Si, P and S were on average 6 to 7% larger than all-electron PySCF's, by up to 0.6 eV, and some metals' were off by as large a share or more. A small shift whose initial- and final-state parts nearly cancel can be off by a larger one. A member with unlike atoms of an element gives the sort that its note names. Unless the quantity names an element, that atom can be of another element from one member to the next, as the one that binds comes first. Outside metals each face has its own zero, its vacuum level, so a change of binding energy between faces includes that of their potentials, and spectra wouldn't show it as it stands. Members can differ in their site and coverage, and their own records have the known errors."], "members": [{"member": "Ta(NMe2)5", "note": "4f7/2 of Ta in C10H31N5Ta (which has no bond to the surface), bonded to 5 N; counted from free Ta(NMe2)5's Ta bonded to 5 N; its sort is unchecked against measurements", "r²SCAN": 1.59, "HSE06": 1.61, "PBEsol": 1.54}, {"member": "Ta(NtBu)(NEt2)3", "note": "4f7/2 of Ta in C16H40N4Ta (which has no bond to the surface), bonded to 4 N; counted from free Ta(NtBu)(NEt2)3's Ta bonded to 4 N; its sort is unchecked against measurements", "r²SCAN": 1.33, "HSE06": 1.34, "PBEsol": 1.28}], "agreement": {"margin": 0.1, "all methods": {"on_each_member's_sign": {"agree": 2, "disagree": 0}, "on_each_pair's_order": {"agree": 1, "disagree": 0}}, "HSE06 against r²SCAN": {"on_each_member's_sign": {"agree": 2, "disagree": 0}, "on_each_pair's_order": {"agree": 1, "disagree": 0}, "mean_difference": 0.015, "mean_absolute_difference_as_percent_of_the_mean_size": 1.0, "mean_absolute_difference_in_changes_between_members_as_percent_of_their_mean_size": 3.8}, "PBEsol against r²SCAN": {"on_each_member's_sign": {"agree": 2, "disagree": 0}, "on_each_pair's_order": {"agree": 1, "disagree": 0}, "mean_difference": -0.05, "mean_absolute_difference_as_percent_of_the_mean_size": 3.4, "mean_absolute_difference_in_changes_between_members_as_percent_of_their_mean_size": 0.0}}}, {"quantity": "N 1s binding energy from the clean face's vacuum level, in eV", "methods_and_checks": ["Plane-wave PAW DFT in VASP 6.6.1, as the difference of total energies with and without a core hole, corrected on a surface for the hole's periodic images. Each functional takes the same structure, which r²SCAN+rVV10 in our DFT code relaxed, mostly from a learned potential's proposal. Each element's binding energies are tied to one measured line, so the functionals' agreement on their size shows little, and it's their changes between members that test them. The runs have a frozen core, and on our test molecules r²SCAN's 2p shifts of Al, Si, P and S were on average 6 to 7% larger than all-electron PySCF's, by up to 0.6 eV, and some metals' were off by as large a share or more. A small shift whose initial- and final-state parts nearly cancel can be off by a larger one. A member with unlike atoms of an element gives the sort that its note names. Unless the quantity names an element, that atom can be of another element from one member to the next, as the one that binds comes first. Outside metals each face has its own zero, its vacuum level, so a change of binding energy between faces includes that of their potentials, and spectra wouldn't show it as it stands. Members can differ in their site and coverage, and their own records have the known errors."], "members": [{"member": "Ta(NMe2)5", "note": "1s of N in C10H31N5Ta (which has no bond to the surface), bonded to H, 2 C and Ta; its sort is unchecked against measurements", "r²SCAN": 405.15, "HSE06": 405.26, "PBEsol": 405.19}, {"member": "Ta(NtBu)(NEt2)3", "note": "1s of N in C16H40N4Ta (which has no bond to the surface), bonded to H, 2 C and Ta; its sort is unchecked against measurements", "r²SCAN": 405.25, "HSE06": 405.39, "PBEsol": 405.31}], "agreement": {"margin": 0.1, "all methods": {"on_each_member's_sign": {"agree": 2, "disagree": 0}, "on_each_pair's_order": {"agree": 0, "disagree": 0, "too_close_to_tell": 1}}, "HSE06 against r²SCAN": {"on_each_member's_sign": {"agree": 2, "disagree": 0}, "on_each_pair's_order": {"agree": 0, "disagree": 0, "too_close_to_tell": 1}, "mean_difference": 0.125, "mean_absolute_difference_as_percent_of_the_mean_size": 0.0, "mean_absolute_difference_in_changes_between_members_as_percent_of_their_mean_size": 30.0}, "PBEsol against r²SCAN": {"on_each_member's_sign": {"agree": 2, "disagree": 0}, "on_each_pair's_order": {"agree": 0, "disagree": 0, "too_close_to_tell": 1}, "mean_difference": 0.05, "mean_absolute_difference_as_percent_of_the_mean_size": 0.0, "mean_absolute_difference_in_changes_between_members_as_percent_of_their_mean_size": 20.0}}}, {"quantity": "C 1s binding energy from the clean face's vacuum level, in eV", "methods_and_checks": ["Plane-wave PAW DFT in VASP 6.6.1, as the difference of total energies with and without a core hole, corrected on a surface for the hole's periodic images. Each functional takes the same structure, which r²SCAN+rVV10 in our DFT code relaxed, mostly from a learned potential's proposal. Each element's binding energies are tied to one measured line, so the functionals' agreement on their size shows little, and it's their changes between members that test them. The runs have a frozen core, and on our test molecules r²SCAN's 2p shifts of Al, Si, P and S were on average 6 to 7% larger than all-electron PySCF's, by up to 0.6 eV, and some metals' were off by as large a share or more. A small shift whose initial- and final-state parts nearly cancel can be off by a larger one. A member with unlike atoms of an element gives the sort that its note names. Unless the quantity names an element, that atom can be of another element from one member to the next, as the one that binds comes first. Outside metals each face has its own zero, its vacuum level, so a change of binding energy between faces includes that of their potentials, and spectra wouldn't show it as it stands. Members can differ in their site and coverage, and their own records have the known errors."], "members": [{"member": "Ta(NMe2)5", "note": "1s of C in C10H31N5Ta (which has no bond to the surface), bonded to 3 H and N; its sort is unchecked against measurements", "r²SCAN": 291.88, "HSE06": 291.92, "PBEsol": 291.81}, {"member": "Ta(NtBu)(NEt2)3", "note": "1s of C in C16H40N4Ta (which has no bond to the surface), bonded to 2 H, N and C; its sort is unchecked against measurements", "r²SCAN": 291.64, "HSE06": 291.68, "PBEsol": 291.6}], "agreement": {"margin": 0.1, "all methods": {"on_each_member's_sign": {"agree": 2, "disagree": 0}, "on_each_pair's_order": {"agree": 1, "disagree": 0}}, "HSE06 against r²SCAN": {"on_each_member's_sign": {"agree": 2, "disagree": 0}, "on_each_pair's_order": {"agree": 1, "disagree": 0}, "mean_difference": 0.04, "mean_absolute_difference_as_percent_of_the_mean_size": 0.0, "mean_absolute_difference_in_changes_between_members_as_percent_of_their_mean_size": 0.0}, "PBEsol against r²SCAN": {"on_each_member's_sign": {"agree": 2, "disagree": 0}, "on_each_pair's_order": {"agree": 1, "disagree": 0}, "mean_difference": -0.055, "mean_absolute_difference_as_percent_of_the_mean_size": 0.0, "mean_absolute_difference_in_changes_between_members_as_percent_of_their_mean_size": 12.5}}}]}